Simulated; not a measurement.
{"series": "The ions of AgX, in the gas", "what_changes": "the ligand X", "about": "These values are gathered from the members' own records, and the series may have further members that aren't given here. A pair of members is compared in the methods that have both. The methods disagree on it if two put it in opposite orders, each by more than any stated margin, and it's otherwise too close to tell if one is within that margin. Signs are counted likewise. A percentage is null where the mean size is within the margin. Agreement between methods doesn't show that they're right.", "quantities": [{"quantity": "the vertical ionisation energy, in eV", "methods_and_checks": ["Single points in PySCF, in a triple-zeta basis with diffuse functions (quadruple zeta for CCSD(T)), on ωB97X-D3(BJ) structures, with a shared spin–orbit shift and, unless the value is vertical, zero-point energy. A member may never have been made. The check that follows covers only the members that are marked as within it. On 24 measured vertical ionisation energies of transition metals' compounds (d⁰ and d¹⁰ halides and oxides, metallocenes and two carbonyls), ωB97M-V is off by a mean of 0.22 eV (2.3%), which passes the limit of 5% that was set beforehand, as do its trends."], "members": [{"member": "AgCp (X = Cp)", "ωB97M-V": 7.4, "PBE0-D3(BJ)": 7.41, "r²SCAN-D4": 7.4, "B2GP-PLYP-D3(BJ)": 7.49, "CCSD(T)": 7.55}, {"member": "Ag(MeCp) (X = MeCp, methylcyclopentadienyl)", "ωB97M-V": 7.18, "PBE0-D3(BJ)": 7.2, "r²SCAN-D4": 7.19, "B2GP-PLYP-D3(BJ)": 7.33, "CCSD(T)": 7.4}, {"member": "Ag(allyl) (X = allyl, allyl)", "ωB97M-V": 7.42, "PBE0-D3(BJ)": 7.45, "r²SCAN-D4": 7.47, "B2GP-PLYP-D3(BJ)": 7.59, "CCSD(T)": 7.71}, {"member": "AgH (X = H)", "ωB97M-V": 9.25, "PBE0-D3(BJ)": 9.27, "r²SCAN-D4": 9.34, "B2GP-PLYP-D3(BJ)": 9.28, "CCSD(T)": 9.37}, {"member": "AgMe (X = Me)", "ωB97M-V": 8.4, "PBE0-D3(BJ)": 8.47, "r²SCAN-D4": 8.5, "B2GP-PLYP-D3(BJ)": 8.56, "CCSD(T)": 8.61}, {"member": "AgCl (X = Cl)", "note": "It's within the check.", "ωB97M-V": 9.95, "PBE0-D3(BJ)": 9.94, "r²SCAN-D4": 9.96, "B2GP-PLYP-D3(BJ)": 9.96, "CCSD(T)": 10.0}, {"member": "AgBr (X = Br)", "note": "It's within the check. ωB97M-V's vertical ionisation energy is 0.31 eV (3%) below the measured value that our check had for this molecule. Either may be at fault. The spin–orbit shift, which is only rough for a transition metal's ions, is 0.17 eV for this value.", "ωB97M-V": 9.28, "PBE0-D3(BJ)": 9.37, "r²SCAN-D4": 9.43, "B2GP-PLYP-D3(BJ)": 9.36, "CCSD(T)": 9.4}, {"member": "AgI (X = I)", "note": "It's within the check. The spin–orbit shift, which is only rough for a transition metal's ions, is 0.31 eV for this value.", "ωB97M-V": 8.57, "PBE0-D3(BJ)": 8.68, "r²SCAN-D4": 8.72, "B2GP-PLYP-D3(BJ)": 8.63, "CCSD(T)": 8.66}, {"member": "Ag(OH) (X = OH, hydroxo)", "ωB97M-V": 9.08, "PBE0-D3(BJ)": 9.07, "r²SCAN-D4": 9.12, "B2GP-PLYP-D3(BJ)": 9.21, "CCSD(T)": 9.25}, {"member": "Ag(O2CH) (X = O2CH, formato)", "ωB97M-V": 9.74, "PBE0-D3(BJ)": 9.56, "r²SCAN-D4": 9.37, "B2GP-PLYP-D3(BJ)": 9.73, "CCSD(T)": 9.79}, {"member": "Ag(Me-amd) (X = Me-amd, N,N'-dimethylacetamidinato)", "ωB97M-V": 6.78, "PBE0-D3(BJ)": 6.7, "r²SCAN-D4": 6.7, "B2GP-PLYP-D3(BJ)": 6.91, "CCSD(T)": 6.88}, {"member": "Ag(dmae) (X = dmae, 2-dimethylaminoethoxo)", "ωB97M-V": 7.45, "PBE0-D3(BJ)": 7.28, "r²SCAN-D4": 7.18, "B2GP-PLYP-D3(BJ)": 7.59, "CCSD(T)": 7.62}], "agreement": {"margin": 0.05, "all methods": {"on_each_member's_sign": {"agree": 12, "disagree": 0}, "on_each_pair's_order": {"agree": 58, "disagree": 2, "too_close_to_tell": 6}}, "PBE0-D3(BJ) against ωB97M-V": {"on_each_member's_sign": {"agree": 12, "disagree": 0}, "on_each_pair's_order": {"agree": 62, "disagree": 0, "too_close_to_tell": 4}, "mean_difference": -0.00833, "mean_absolute_difference_as_percent_of_the_mean_size": 0.8, "mean_absolute_difference_in_changes_between_members_as_percent_of_their_mean_size": 8.1}, "r²SCAN-D4 against ωB97M-V": {"on_each_member's_sign": {"agree": 12, "disagree": 0}, "on_each_pair's_order": {"agree": 59, "disagree": 1, "too_close_to_tell": 6}, "mean_difference": -0.01, "mean_absolute_difference_as_percent_of_the_mean_size": 1.3, "mean_absolute_difference_in_changes_between_members_as_percent_of_their_mean_size": 13.3}, "B2GP-PLYP-D3(BJ) against ωB97M-V": {"on_each_member's_sign": {"agree": 12, "disagree": 0}, "on_each_pair's_order": {"agree": 62, "disagree": 0, "too_close_to_tell": 4}, "mean_difference": 0.095, "mean_absolute_difference_as_percent_of_the_mean_size": 1.2, "mean_absolute_difference_in_changes_between_members_as_percent_of_their_mean_size": 5.6}, "CCSD(T) against ωB97M-V": {"on_each_member's_sign": {"agree": 12, "disagree": 0}, "on_each_pair's_order": {"agree": 61, "disagree": 0, "too_close_to_tell": 5}, "mean_difference": 0.145, "mean_absolute_difference_as_percent_of_the_mean_size": 1.7, "mean_absolute_difference_in_changes_between_members_as_percent_of_their_mean_size": 6.5}}}, {"quantity": "the adiabatic ionisation energy, in eV", "methods_and_checks": ["Single points in PySCF, in a triple-zeta basis with diffuse functions (quadruple zeta for CCSD(T)), on ωB97X-D3(BJ) structures, with a shared spin–orbit shift and, unless the value is vertical, zero-point energy. A member may never have been made. Each ion has the lowest form that any start reached. Other isomers weren't searched for, and may lie lower. The check that follows covers only the members that are marked as within it. On 23 measured adiabatic ionisation energies of transition metals' compounds (small oxides, carbonyls, Cp compounds and three monofluorides), ωB97M-V is off by a mean of 0.22 eV (2.9%), which passes the limit of 5% that was set beforehand, as do its trends."], "members": [{"member": "AgCp (X = Cp)", "ωB97M-V": 7.08, "PBE0-D3(BJ)": 7.13, "r²SCAN-D4": 7.14, "B2GP-PLYP-D3(BJ)": 7.23, "CCSD(T)": 7.25}, {"member": "Ag(MeCp) (X = MeCp, methylcyclopentadienyl)", "ωB97M-V": 6.79, "PBE0-D3(BJ)": 6.83, "r²SCAN-D4": 6.85, "B2GP-PLYP-D3(BJ)": 6.95, "CCSD(T)": 7.03}, {"member": "Ag(allyl) (X = allyl, allyl)", "ωB97M-V": 6.96, "PBE0-D3(BJ)": 7.06, "r²SCAN-D4": 7.09, "B2GP-PLYP-D3(BJ)": 7.15, "CCSD(T)": 7.23}, {"member": "AgH (X = H)", "ωB97M-V": 9.2, "PBE0-D3(BJ)": 9.22, "r²SCAN-D4": 9.3, "B2GP-PLYP-D3(BJ)": 9.23, "CCSD(T)": 9.33}, {"member": "AgMe (X = Me)", "ωB97M-V": 8.11, "PBE0-D3(BJ)": 8.21, "r²SCAN-D4": 8.26, "B2GP-PLYP-D3(BJ)": 8.27, "CCSD(T)": 8.33}, {"member": "AgCl (X = Cl)", "ωB97M-V": 9.85, "PBE0-D3(BJ)": 9.89, "r²SCAN-D4": 9.96, "B2GP-PLYP-D3(BJ)": 9.86, "CCSD(T)": 9.92}, {"member": "AgBr (X = Br)", "note": "The spin–orbit shift, which is only rough for a transition metal's ions, is 0.16 eV for this value.", "ωB97M-V": 9.2, "PBE0-D3(BJ)": 9.32, "r²SCAN-D4": 9.41, "B2GP-PLYP-D3(BJ)": 9.28, "CCSD(T)": 9.33}, {"member": "AgI (X = I)", "note": "The spin–orbit shift, which is only rough for a transition metal's ions, is 0.31 eV for this value.", "ωB97M-V": 8.5, "PBE0-D3(BJ)": 8.62, "r²SCAN-D4": 8.68, "B2GP-PLYP-D3(BJ)": 8.57, "CCSD(T)": 8.61}, {"member": "Ag(OH) (X = OH, hydroxo)", "ωB97M-V": 8.8, "PBE0-D3(BJ)": 8.85, "r²SCAN-D4": 9.0, "B2GP-PLYP-D3(BJ)": 8.93, "CCSD(T)": 8.99}, {"member": "Ag(O2CH) (X = O2CH, formato)", "ωB97M-V": 9.35, "PBE0-D3(BJ)": 9.23, "r²SCAN-D4": 9.14, "B2GP-PLYP-D3(BJ)": 9.33, "CCSD(T)": 9.41}, {"member": "Ag(Me-amd) (X = Me-amd, N,N'-dimethylacetamidinato)", "ωB97M-V": 6.59, "PBE0-D3(BJ)": 6.53, "r²SCAN-D4": 6.54, "B2GP-PLYP-D3(BJ)": 6.73, "CCSD(T)": 6.71}, {"member": "Ag(dmae) (X = dmae, 2-dimethylaminoethoxo)", "note": "In ωB97M-V the form found of Ag(dmae)⁺ lies 0.18 eV above Ag and dmae⁺ (rearranged), so it's at best metastable, and a loose complex of those would be lower.", "ωB97M-V": 7.15, "PBE0-D3(BJ)": 7.08, "r²SCAN-D4": 7.12, "B2GP-PLYP-D3(BJ)": 7.25, "CCSD(T)": 7.32}], "agreement": {"margin": 0.05, "all methods": {"on_each_member's_sign": {"agree": 12, "disagree": 0}, "on_each_pair's_order": {"agree": 60, "disagree": 2, "too_close_to_tell": 4}}, "PBE0-D3(BJ) against ωB97M-V": {"on_each_member's_sign": {"agree": 12, "disagree": 0}, "on_each_pair's_order": {"agree": 61, "disagree": 1, "too_close_to_tell": 4}, "mean_difference": 0.0325, "mean_absolute_difference_as_percent_of_the_mean_size": 0.9, "mean_absolute_difference_in_changes_between_members_as_percent_of_their_mean_size": 6.5}, "r²SCAN-D4 against ωB97M-V": {"on_each_member's_sign": {"agree": 12, "disagree": 0}, "on_each_pair's_order": {"agree": 60, "disagree": 2, "too_close_to_tell": 4}, "mean_difference": 0.0758, "mean_absolute_difference_as_percent_of_the_mean_size": 1.5, "mean_absolute_difference_in_changes_between_members_as_percent_of_their_mean_size": 10.0}, "B2GP-PLYP-D3(BJ) against ωB97M-V": {"on_each_member's_sign": {"agree": 12, "disagree": 0}, "on_each_pair's_order": {"agree": 63, "disagree": 0, "too_close_to_tell": 3}, "mean_difference": 0.1, "mean_absolute_difference_as_percent_of_the_mean_size": 1.3, "mean_absolute_difference_in_changes_between_members_as_percent_of_their_mean_size": 5.7}, "CCSD(T) against ωB97M-V": {"on_each_member's_sign": {"agree": 12, "disagree": 0}, "on_each_pair's_order": {"agree": 64, "disagree": 0, "too_close_to_tell": 2}, "mean_difference": 0.157, "mean_absolute_difference_as_percent_of_the_mean_size": 1.9, "mean_absolute_difference_in_changes_between_members_as_percent_of_their_mean_size": 5.7}}}, {"quantity": "the adiabatic electron affinity, in eV", "methods_and_checks": ["Single points in PySCF, in a triple-zeta basis with diffuse functions (quadruple zeta for CCSD(T)), on ωB97X-D3(BJ) structures, with a shared spin–orbit shift and, unless the value is vertical, zero-point energy. A member may never have been made. Each ion has the lowest form that any start reached. Other isomers weren't searched for, and may lie lower. The check that follows covers only the members that are marked as within it. On 36 measured adiabatic electron affinities of transition metals' compounds (mostly oxides and carbonyls, with only two halides), ωB97M-V is off by a mean of 0.20 eV (9.8%), which passes the limit of 12% that was set beforehand, as do its trends."], "members": [{"member": "AgCp (X = Cp)", "ωB97M-V": 1.22, "PBE0-D3(BJ)": 1.27, "r²SCAN-D4": 1.36, "B2GP-PLYP-D3(BJ)": 1.26, "CCSD(T)": 1.31}, {"member": "Ag(MeCp) (X = MeCp, methylcyclopentadienyl)", "ωB97M-V": 1.21, "PBE0-D3(BJ)": 1.23, "r²SCAN-D4": 1.31, "B2GP-PLYP-D3(BJ)": 1.22, "CCSD(T)": 1.27}, {"member": "Ag(allyl) (X = allyl, allyl)", "ωB97M-V": 0.73, "PBE0-D3(BJ)": 0.81, "r²SCAN-D4": 0.88, "B2GP-PLYP-D3(BJ)": 0.73, "CCSD(T)": 0.77}, {"member": "AgH (X = H)", "ωB97M-V": 0.46, "PBE0-D3(BJ)": 0.59, "r²SCAN-D4": 0.66, "B2GP-PLYP-D3(BJ)": 0.51, "CCSD(T)": 0.54}, {"member": "AgMe (X = Me)", "ωB97M-V": 0.44, "PBE0-D3(BJ)": 0.53, "r²SCAN-D4": 0.58, "B2GP-PLYP-D3(BJ)": 0.45, "CCSD(T)": 0.51}, {"member": "AgCl (X = Cl)", "note": "It's within the check.", "ωB97M-V": 1.42, "PBE0-D3(BJ)": 1.55, "r²SCAN-D4": 1.66, "B2GP-PLYP-D3(BJ)": 1.53, "CCSD(T)": 1.55}, {"member": "AgBr (X = Br)", "note": "It's within the check.", "ωB97M-V": 1.44, "PBE0-D3(BJ)": 1.57, "r²SCAN-D4": 1.68, "B2GP-PLYP-D3(BJ)": 1.54, "CCSD(T)": 1.58}, {"member": "AgI (X = I)", "ωB97M-V": 1.46, "PBE0-D3(BJ)": 1.57, "r²SCAN-D4": 1.68, "B2GP-PLYP-D3(BJ)": 1.54, "CCSD(T)": 1.58}, {"member": "Ag(OH) (X = OH, hydroxo)", "ωB97M-V": 1.02, "PBE0-D3(BJ)": 1.15, "r²SCAN-D4": 1.25, "B2GP-PLYP-D3(BJ)": 1.12, "CCSD(T)": 1.15}, {"member": "Ag(O2CH) (X = O2CH, formato)", "ωB97M-V": 1.22, "PBE0-D3(BJ)": 1.39, "r²SCAN-D4": 1.47, "B2GP-PLYP-D3(BJ)": 1.36, "CCSD(T)": 1.34}, {"member": "Ag(Me-amd) (X = Me-amd, N,N'-dimethylacetamidinato)", "note": "Ag(Me-amd)⁻ has 1 stretched or broken Ag–N bond (3.65 Å). So this value isn't comparable with an intact ion's.", "ωB97M-V": 0.83, "PBE0-D3(BJ)": 0.96, "r²SCAN-D4": 1.09, "B2GP-PLYP-D3(BJ)": 0.93, "CCSD(T)": 0.98}, {"member": "Ag(dmae) (X = dmae, 2-dimethylaminoethoxo)", "note": "Ag(dmae)⁻ has 1 stretched or broken Ag–N bond (4.33 Å). So this value isn't comparable with an intact ion's.", "ωB97M-V": 0.82, "PBE0-D3(BJ)": 0.97, "r²SCAN-D4": 1.06, "B2GP-PLYP-D3(BJ)": 0.87, "CCSD(T)": 0.9}], "agreement": {"margin": 0.05, "all methods": {"on_each_member's_sign": {"agree": 12, "disagree": 0}, "on_each_pair's_order": {"agree": 58, "disagree": 0, "too_close_to_tell": 8}}, "PBE0-D3(BJ) against ωB97M-V": {"on_each_member's_sign": {"agree": 12, "disagree": 0}, "on_each_pair's_order": {"agree": 58, "disagree": 0, "too_close_to_tell": 8}, "mean_difference": 0.11, "mean_absolute_difference_as_percent_of_the_mean_size": 10.8, "mean_absolute_difference_in_changes_between_members_as_percent_of_their_mean_size": 11.2}, "r²SCAN-D4 against ωB97M-V": {"on_each_member's_sign": {"agree": 12, "disagree": 0}, "on_each_pair's_order": {"agree": 58, "disagree": 0, "too_close_to_tell": 8}, "mean_difference": 0.201, "mean_absolute_difference_as_percent_of_the_mean_size": 19.6, "mean_absolute_difference_in_changes_between_members_as_percent_of_their_mean_size": 14.3}, "B2GP-PLYP-D3(BJ) against ωB97M-V": {"on_each_member's_sign": {"agree": 12, "disagree": 0}, "on_each_pair's_order": {"agree": 58, "disagree": 0, "too_close_to_tell": 8}, "mean_difference": 0.0658, "mean_absolute_difference_as_percent_of_the_mean_size": 6.4, "mean_absolute_difference_in_changes_between_members_as_percent_of_their_mean_size": 12.6}, "CCSD(T) against ωB97M-V": {"on_each_member's_sign": {"agree": 12, "disagree": 0}, "on_each_pair's_order": {"agree": 58, "disagree": 0, "too_close_to_tell": 8}, "mean_difference": 0.101, "mean_absolute_difference_as_percent_of_the_mean_size": 9.9, "mean_absolute_difference_in_changes_between_members_as_percent_of_their_mean_size": 9.7}}}, {"quantity": "the peak of the total cross section for ionisation by electrons, in Å²", "methods_and_checks": ["The binary-encounter-Bethe (BEB) model, on PySCF's Hartree–Fock orbitals with its threshold moved to DFT's ionisation energy, or on G₀W₀'s levels from ωB97X-D3(BJ). Both have core potentials beyond Ne. On 1 measured peak cross section of a transition metal's compound, BEB on Hartree–Fock's levels is off by 0.30 Å² (2.0%), but that is too few to judge."], "members": [{"member": "AgCp (X = Cp)", "BEB on Hartree–Fock's levels": 17.1, "BEB on G₀W₀'s levels": 19.3}, {"member": "Ag(MeCp) (X = MeCp, methylcyclopentadienyl)", "BEB on Hartree–Fock's levels": 19.9, "BEB on G₀W₀'s levels": 22.6}, {"member": "Ag(allyl) (X = allyl, allyl)", "BEB on Hartree–Fock's levels": 13.1, "BEB on G₀W₀'s levels": 14.9}, {"member": "AgH (X = H)", "BEB on Hartree–Fock's levels": 5.57, "BEB on G₀W₀'s levels": 6.37}, {"member": "AgMe (X = Me)", "BEB on Hartree–Fock's levels": 8.43, "BEB on G₀W₀'s levels": 9.69}, {"member": "AgCl (X = Cl)", "BEB on Hartree–Fock's levels": 8.85, "BEB on G₀W₀'s levels": 9.63}, {"member": "AgBr (X = Br)", "BEB on Hartree–Fock's levels": 9.84, "BEB on G₀W₀'s levels": 10.5}, {"member": "AgI (X = I)", "BEB on Hartree–Fock's levels": 11.2, "BEB on G₀W₀'s levels": 11.8}, {"member": "Ag(OH) (X = OH, hydroxo)", "BEB on Hartree–Fock's levels": 7.48, "BEB on G₀W₀'s levels": 8.49}, {"member": "Ag(O2CH) (X = O2CH, formato)", "BEB on Hartree–Fock's levels": 9.77, "BEB on G₀W₀'s levels": 11.3}, {"member": "Ag(Me-amd) (X = Me-amd, N,N'-dimethylacetamidinato)", "BEB on Hartree–Fock's levels": 20.4, "BEB on G₀W₀'s levels": 23.4}, {"member": "Ag(dmae) (X = dmae, 2-dimethylaminoethoxo)", "BEB on Hartree–Fock's levels": 19.8, "BEB on G₀W₀'s levels": 23.0}], "agreement": {"BEB on G₀W₀'s levels against BEB on Hartree–Fock's levels": {"on_each_member's_sign": {"agree": 12, "disagree": 0}, "on_each_pair's_order": {"agree": 63, "disagree": 3}, "mean_difference": 1.63, "mean_absolute_difference_as_percent_of_the_mean_size": 12.9, "mean_absolute_difference_in_changes_between_members_as_percent_of_their_mean_size": 17.9}}}, {"quantity": "the mean static electronic polarisability, in Å³", "methods_and_checks": ["ωB97M-V without its VV10 term, in PySCF, with all electrons in x2c-TZVPPall and diffuse functions. The polarisability is the electronic part alone, from the dipole in small static fields. The check that follows covers only the members that are marked as within it. On 16 measured polarisabilities (of hydrides, halides, three metallocenes and OsO4), ωB97M-V is off by a mean of 0.31 Å³ (3.6%), which passes the limit of 6% that was set beforehand, as do its trends."], "members": [{"member": "AgCp (X = Cp)", "ωB97M-V": 13.5}, {"member": "Ag(MeCp) (X = MeCp, methylcyclopentadienyl)", "ωB97M-V": 16.1}, {"member": "Ag(allyl) (X = allyl, allyl)", "ωB97M-V": 12.3}, {"member": "AgH (X = H)", "ωB97M-V": 5.29}, {"member": "AgMe (X = Me)", "ωB97M-V": 7.47}, {"member": "AgCl (X = Cl)", "ωB97M-V": 6.02}, {"member": "AgBr (X = Br)", "ωB97M-V": 7.42}, {"member": "AgI (X = I)", "ωB97M-V": 9.69}, {"member": "Ag(OH) (X = OH, hydroxo)", "ωB97M-V": 4.82}, {"member": "Ag(O2CH) (X = O2CH, formato)", "ωB97M-V": 6.1}, {"member": "Ag(Me-amd) (X = Me-amd, N,N'-dimethylacetamidinato)", "ωB97M-V": 14.2}, {"member": "Ag(dmae) (X = dmae, 2-dimethylaminoethoxo)", "ωB97M-V": 13.3}]}]}